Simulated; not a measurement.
{"formula": "Rb4U3O10", "space_group": "Cmmm", "property": "magnetic ground state among collinear orders", "method": {"name": "r²SCAN+U (U = 1 eV on uranium)", "program": "dft", "known_error": "On oxides and halides of Ce and uranium we have tested it on only two measured magnets, which are too few to give its error."}, "notes": ["The moments are spins alone, and a site's is that within a sphere whose radius is about 0.4 of its atom's shortest bond.", "A label such as U1 counts that element's sites, in the structure's order.", "The values with spin–orbit coupling rest on a further run, with no atom moved and the spins started along c. All the others leave it out. A small change in an actinide's spin doesn't show that the coupling matters little.", "The moments on uranium are the spins alone, without the orbital moment, which opposes the spin and is usually as large or larger. The real moments on uranium, and their order, may be quite different, or they may vanish.", "In our tests on UO₂, CeO₂ and CeF₃, the gap in r²SCAN+U was about 1 to 3 eV too narrow (against the measured gaps in Chen and Kaltsoyannis, J. Phys. Chem. C 126, 11426, 2022; Lukens et al., Chemical Science, 2023; and Itoh et al., Journal of Luminescence, 2009).", "With spin–orbit coupling a gap in r²SCAN+U is usually too narrow, so it needn't be nearer the real one than the gap without.", "With a U, an order of the f orbitals can distort a crystal far more than it really does."], "caution": "Some of these results are doubtful; see the notes after them.", "structure": {"cell": {"a": 6.141, "b": 31.388, "c": 6.142}, "sites": [["Rb", "4i", 0, 0.2922, 0], ["Rb", "4i", 0, 0.4307, 0], ["Rb", "4j", 0, 0.0693, 0.5], ["Rb", "4j", 0, 0.2076, 0.5], ["U", "2a", 0, 0, 0], ["U", "2c", 0.5, 0, 0.5], ["U", "4i", 0, 0.1381, 0], ["U", "4j", 0, 0.3623, 0.5], ["O", "4i", 0, 0.0679, 0], ["O", "4i", 0, 0.2007, 0], ["O", "4j", 0, 0.3002, 0.5], ["O", "4j", 0, 0.4296, 0.5], ["O", "8o", 0.2524, 0, 0.2524], ["O", "16r", 0.245, 0.363, 0.2552]], "relaxed_in": "r²SCAN+U (U = 1 eV on uranium)", "starting_structure": "a calculated one from the Alexandria database"}, "values": {"magnetic_order": "ferrimagnetic", "kind_of_order_is_decided_in_this_method": true, "net_moment_μB_per_formula_unit": 1.0, "magnetisation_T": 0.039, "site_moments_μB": {"U1": -0.94, "U2": 0.93, "U3": 0.84, "O2": -0.05}, "with_spin_orbit": {"sizes_of_spin_moments_μB": {"U": {"from": 0.02, "to": 0.87}}, "net_spin_moment_μB_per_formula_unit": 0.94}, "without_it_on_the_same_k_points": {"sizes_of_spin_moments_μB": {"U": {"from": 0.02, "to": 0.94}}, "net_spin_moment_μB_per_formula_unit": 1.0}, "list_of_orders": [{"order": "the ground state's order (spins opposed in all of the U–U pairs at 4.32 Å, all at 4.34 Å and none at 7.67 Å)", "energy_meV_per_magnetic_atom": -83}, {"order": "spins opposed in none of the U–U pairs at 4.32 Å, all at 4.34 Å and none at 7.67 Å", "energy_meV_per_magnetic_atom": -80}, {"order": "spins opposed in all of the U–U pairs at 4.32 Å, half at 4.34 Å and half at 7.67 Å", "energy_meV_per_magnetic_atom": -7.9}, {"order": "spins opposed in all of the U–U pairs at 4.32 Å, none at 4.34 Å and all at 7.67 Å", "energy_meV_per_magnetic_atom": -4.1}, {"order": "parallel spins", "energy_meV_per_magnetic_atom": 0}]}, "ground_state": {"method": "r²SCAN+U", "program": "dft", "energy_above_hull_meV_per_atom": 20}, "notes_on_the_results": {"notes": ["By their coarse meshes of k-points, the list's energies can be several meV off.", "The crystal's structure is within 0.1 Å of space group I4/mmm.", "The crystal's relaxation began in space group I4/mmm with 17 atoms in the primitive cell, and didn't keep that symmetry.", "Spins are opposed in all of the U1–U3 pairs at 4.33 Å and in all of the U1–U2 pairs at 4.34 Å. The pairs that O bridges at over 140° are U–O–U at 4.34 Å (180°), all opposed.", "This is the lowest state found from 15 collinear starts. The list's distances and energies, per magnetic atom, are from rougher runs with fewer k-points, on the structure relaxed from parallel spins. With the two compared states relaxed and with the full k-points, this state lies 179 meV per magnetic atom below parallel spins. The list leaves out further states, from −4.0 up. In the list, the states at −7.9, −4.1 and 0 are metals. The atoms that count as magnetic here are 2/3 of the U.", "This order ends lower than in the list, after a relaxation that shifts atoms by up to 0.04 Å.", "The starting structure's symmetry leaves electrons in a partly filled degenerate level, which this order's lower symmetry splits. Parallel spins weren't found with it split alike, so the difference between the two isn't a coupling of spins alone.", "Spin–orbit coupling, which the search of orders leaves out, splits an f shell's levels by itself, so the real crystal may gain nothing by distorting.", "The electrons with a U may settle in several states, and this is the lowest that a search found in this cell. The orbitals with a U have less symmetry than the starting structure, and the atoms were free to follow.", "The ground state's band edges weren't searched for again with spin–orbit coupling, so its gap with that may be too wide."]}}